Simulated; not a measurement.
{"material": "amorphous Al₅₈Sr₄₂ oxynitride with 42% N", "family": "amorphous high-κ oxides", "design": {"base": "Al", "second": "Sr", "second_percent": 42, "third": null, "third_percent": 0, "fourth": null, "fourth_percent": 0, "nitrogen": 42}, "nominal_atomic_percent": {"Al": 28.07, "N": 21.67, "O": 29.93, "Sr": 20.33}, "method": "One cell of this glass, which learned potentials quenched from the melt and DFT then relaxed. One cell's values scatter about the glass's. Springs kept the hot anions from pairing. So fast a quench leaves more disorder than a real glass has, and the composition may really crystallise or unmix. VASP then calculated the cells in r²SCAN+rVV10 at one k-point, without spin. A cell counts as relaxed if no force is over 0.15 eV/Å. A learned potential proposes how the ions follow a strain or a field, and directions in which it slides are pinned. That can leave one cell's modulus a fifth too high. The moduli are Voigt's averages, an upper bound. Neighbours are counted within 1.32 times the cation's usual distance to its three nearest anions, and their means are over the cations. The mean bond length averages each kind of bond's median. The formation energy is from the elements' crystals and molecules, whose runs had their own cutoff and k-meshes, with no correction. The electrons' responses are plain r²SCAN's. The spectrum is of independent electrons on a finer mesh, with the empty bands raised by HSE06's shift. Tauc's line is fitted where α is 30,000 to 200,000 per cm, and no gap is given where it ends well below the cells' lowest transitions. The index is at 633 nm, from ε∞ in a finite field, with that spectrum's dispersion.", "check_against_measurements": {"summary": "Against measurements on dense films and bulk glasses of oxides and oxynitrides, this method's mean error, and its root-mean-square error in a change, were: density 1% low and 5% (45 cases); Young's modulus 18% low and 21% (29 cases); index 1% high and 3% (34 cases); dielectric constant κ 3% low and 37% (76 cases); Tauc gap 13% low and 23% (31 cases, and 1 with no value). Over amorphous materials of all sorts, they were 1% high and 2% for 50 bond lengths, and 1% high and 13% for 53 coordination numbers. No formation energy or thermal conductivity was compared.", "properties": {"density": {"bar": "met", "least_change_taken_as_resolved": "12%"}, "Young's modulus": {"bar": "missed, with an error in a change of 21% (23% among films), against a bar of 11% and 64% for predicting no change", "least_change_taken_as_resolved": "26%"}, "refractive index": {"bar": "missed, with an error in a change of 4.1% among films, against a bar of 3.5% and 19% for predicting no change", "least_change_taken_as_resolved": "7%"}, "dielectric constant κ": {"bar": "missed, with an error in a change of 37% (45% among films), against a bar of 15% and 90% for predicting no change", "least_change_taken_as_resolved": "57%"}, "Tauc gap": {"bar": "missed, with an error in a change of 23%, against a bar of 9% and 39% for predicting no change", "least_change_taken_as_resolved": "26%"}, "mean bond length": {"bar": "missed, with an error in a change of 2.7% among films, against a bar of 2% and 22% for predicting no change", "least_change_taken_as_resolved": "4%"}, "mean coordination number": {"bar": "missed, with an error in a change of 13% (15% among films), against a bar of 10% and 69% for predicting no change", "least_change_taken_as_resolved": "17%"}}}, "atoms_in_the_cell": {"Al": 28, "N": 22, "O": 29, "Sr": 20}, "density_g_per_cm3": 3.782, "youngs_modulus_gpa": 90.914, "mean_coordination": 4.833, "mean_bond_length_angstrom": 2.235, "formation_energy_ev_per_atom": -2.319, "static_dielectric_constant": 12.609, "refractive_index": 1.938, "tauc_gap_ev": 3.245, "bulk_modulus_gpa": 78.163, "shear_modulus_gpa": 34.803, "electronic_dielectric_constant": 3.596, "hse06_gap_between_levels_at_gamma_ev": 2.801, "failures": [], "structure_from_the_learned_potential": {"cubic_cell_side_angstrom": 11.303, "positions_angstrom": {"Al": [[7.863, 11.258, 11.021], [0.569, 8.615, 10.81], [6.793, 5.233, 0.084], [1.235, 0.253, 7.042], [9.31, 0.794, 2.171], [0.162, 4.864, 4.309], [11.252, 7.472, 6.064], [2.896, 1.955, 2.444], [4.658, 10.948, 0.248], [3.857, 0.642, 5.157], [7.135, 0.722, 4.863], [4.552, 7.81, 1.635], [2.856, 9.249, 6.658], [0.212, 3.353, 1.708], [9.228, 2.979, 0.735], [9.35, 6.942, 4.27], [4.028, 7.743, 4.106], [2.336, 2.585, 5.394], [9.619, 9.332, 1.657], [2.549, 10.355, 9.458], [6.913, 8.507, 11.153], [4.468, 4.82, 1.659], [11.269, 6.997, 9.062], [8.777, 3.762, 3.993], [2.524, 4.66, 3.572], [9.75, 4.251, 9.992], [5.094, 4.614, 8.361], [7.295, 6.927, 2.646]], "N": [[8.929, 1.246, 0.399], [8.125, 0.345, 3.419], [7.141, 6.858, 0.773], [2.993, 11.04, 6.564], [8.293, 4.236, 11.123], [1.698, 4.239, 5.171], [11.127, 6.635, 4.456], [3.734, 6.281, 0.964], [5.442, 0.333, 4.386], [9.761, 2.844, 2.532], [10.643, 10.808, 2.316], [3.797, 3.571, 2.792], [5.135, 9.13, 0.462], [8.162, 5.549, 3.721], [2.35, 1.247, 4.062], [8.745, 8.188, 3.006], [5.681, 5.735, 6.99], [3.266, 4.577, 8.741], [10.938, 3.57, 11.248], [5.657, 7.536, 3.27], [8.284, 9.628, 0.381], [0.918, 4.772, 2.566]], "O": [[3.184, 6.214, 4.101], [10.987, 8.288, 0.986], [3.979, 2.365, 5.934], [7.554, 2.671, 4.878], [10.203, 3.835, 5.079], [1.318, 0.172, 8.831], [1.279, 1.999, 6.713], [6.731, 8.406, 9.324], [6.226, 0.466, 0.371], [3.806, 0.679, 1.491], [5.979, 5.27, 9.816], [10.951, 11.127, 6.396], [4.124, 8.326, 5.768], [7.661, 0.288, 9.263], [10.858, 8.697, 9.343], [1.382, 2.022, 1.504], [9.381, 7.861, 6.035], [1.724, 9.912, 11.003], [0.307, 6.433, 7.461], [7.731, 11.187, 6.343], [9.996, 5.983, 9.688], [5.863, 4.032, 1.023], [1.26, 7.039, 10.299], [3.274, 8.642, 2.777], [9.485, 3.482, 8.474], [3.131, 8.988, 8.453], [4.017, 11.288, 9.904], [5.772, 2.922, 8.201], [1.356, 8.507, 6.129]], "Sr": [[7.941, 2.139, 7.397], [7.74, 6.319, 8.549], [6.503, 7.579, 5.727], [5.743, 10.428, 8.212], [6.478, 9.967, 2.655], [11.097, 1.495, 4.48], [9.368, 10.124, 8.074], [1.352, 7.207, 2.494], [9.679, 6.185, 0.982], [2.021, 4.832, 10.853], [0.137, 3.996, 7.273], [2.876, 6.084, 6.66], [0.115, 0.877, 10.985], [5.546, 4.035, 5.186], [6.564, 2.517, 10.366], [6.022, 1.873, 2.387], [9.552, 10.029, 4.659], [3.439, 2.057, 8.265], [1.852, 10.572, 2.31], [4.237, 7.249, 9.869]]}}, "structure_relaxed_by_dft": {"cubic_cell_side_angstrom": 11.293, "positions_angstrom": {"Al": [[7.857, 11.248, 11.016], [0.569, 8.61, 10.807], [6.794, 5.228, 0.079], [1.22, 0.25, 7.044], [9.299, 0.809, 2.171], [0.164, 4.869, 4.309], [11.24, 7.471, 6.053], [2.903, 1.954, 2.441], [4.655, 10.931, 0.242], [3.834, 0.645, 5.156], [7.116, 0.724, 4.852], [4.532, 7.808, 1.628], [2.85, 9.24, 6.646], [0.209, 3.343, 1.716], [9.221, 2.985, 0.732], [9.336, 6.937, 4.264], [4.032, 7.741, 4.1], [2.32, 2.588, 5.395], [9.607, 9.321, 1.658], [2.547, 10.341, 9.454], [6.915, 8.49, 11.13], [4.478, 4.835, 1.675], [11.284, 6.993, 9.048], [8.772, 3.765, 3.995], [2.522, 4.661, 3.57], [9.752, 4.237, 9.979], [5.088, 4.596, 8.357], [7.295, 6.927, 2.631]], "N": [[8.911, 1.255, 0.402], [8.107, 0.353, 3.409], [7.167, 6.851, 0.757], [2.982, 11.034, 6.561], [8.289, 4.236, 11.096], [1.699, 4.248, 5.173], [11.114, 6.64, 4.441], [3.721, 6.278, 0.959], [5.418, 0.359, 4.369], [9.753, 2.847, 2.534], [10.623, 10.804, 2.317], [3.794, 3.576, 2.788], [5.138, 9.111, 0.45], [8.155, 5.546, 3.706], [2.336, 1.253, 4.06], [8.731, 8.189, 3.008], [5.667, 5.726, 6.988], [3.256, 4.557, 8.737], [10.927, 3.558, 11.246], [5.649, 7.519, 3.248], [8.284, 9.615, 0.374], [0.915, 4.772, 2.563]], "O": [[3.187, 6.212, 4.1], [10.977, 8.284, 0.991], [3.957, 2.358, 5.941], [7.554, 2.661, 4.87], [10.195, 3.842, 5.082], [1.33, 0.188, 8.834], [1.256, 1.993, 6.699], [6.74, 8.389, 9.298], [6.224, 0.452, 0.384], [3.804, 0.672, 1.484], [5.97, 5.253, 9.808], [10.916, 11.12, 6.414], [4.124, 8.317, 5.768], [7.646, 0.287, 9.258], [10.858, 8.691, 9.331], [1.394, 2.028, 1.49], [9.369, 7.852, 6.042], [1.727, 9.906, 11.0], [0.335, 6.439, 7.444], [7.697, 11.153, 6.323], [10.023, 5.959, 9.664], [5.874, 4.045, 1.04], [1.265, 7.031, 10.307], [3.274, 8.645, 2.77], [9.479, 3.473, 8.459], [3.109, 8.97, 8.441], [4.022, 11.266, 9.884], [5.777, 2.914, 8.176], [1.342, 8.52, 6.097]], "Sr": [[7.946, 2.117, 7.387], [7.743, 6.285, 8.54], [6.519, 7.568, 5.726], [5.735, 10.421, 8.176], [6.452, 9.97, 2.655], [11.069, 1.498, 4.503], [9.325, 10.081, 8.069], [1.356, 7.207, 2.488], [9.694, 6.168, 0.981], [2.017, 4.819, 10.881], [0.152, 4.004, 7.284], [2.888, 6.083, 6.665], [0.122, 0.874, 10.975], [5.53, 4.008, 5.2], [6.555, 2.507, 10.35], [6.03, 1.897, 2.38], [9.534, 10.027, 4.66], [3.423, 2.038, 8.272], [1.84, 10.575, 2.329], [4.236, 7.229, 9.855]]}}, "run_times": ["melt and quench on the learned potential PET-MAD-S 1.6 (with VASP's single points, to correct its pressure), 6 runs (97 to 104 atoms): 5,522 to 8,898 s each on 4 vCPUs (AMD EPYC).", "r²SCAN+rVV10 relaxation in VASP, 6 runs (97 to 104 atoms): 301 to 898 s each on 16 vCPUs (AMD EPYC).", "r²SCAN response to a field in VASP, 4 runs (97 to 99 atoms): 796 to 1,578 s each on 16 vCPUs (AMD EPYC, Intel Xeon).", "r²SCAN+rVV10 force constants in VASP, 4 runs (97 to 99 atoms): 308 to 564 s each on 16 vCPUs (AMD EPYC, Intel Xeon).", "r²SCAN+rVV10 elastic constants in VASP, 5 runs (97 to 104 atoms): 423 to 1,099 s each on 16 vCPUs (AMD EPYC, Intel Xeon).", "HSE06 levels in VASP, 4 runs (97 to 99 atoms): 163 to 294 s each on 16 vCPUs (AMD EPYC, Intel Xeon).", "r²SCAN optical spectrum in VASP, 4 runs (97 to 99 atoms): 458 to 916 s each on 16 vCPUs (AMD EPYC, Intel Xeon).", "r²SCAN+rVV10 elastic constants in VASP, with no result: 748 s on 16 vCPUs (AMD EPYC)."]}